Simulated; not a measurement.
{"series": "Si(CH3)3(N(C(CH3)(NCH3))(CH3))*, on the clean faces of conductors", "what_changes": "the face", "about": "These values are gathered from the members' own records, and the series may have further members that aren't given here. A pair of members is compared in the methods that have both. The methods disagree on it if two put it in opposite orders, each by more than any stated margin, and it's otherwise too close to tell if one is within that margin. Signs are counted likewise. A percentage is null where the mean size is within the margin. Agreement between methods doesn't show that they're right.", "quantities": [{"quantity": "the energy of Si(CH3)3(N(C(CH3)(NCH3))(CH3))(g) → Si(CH3)3(N(C(CH3)(NCH3))(CH3))*, in eV", "methods_and_checks": ["Plane-wave PAW DFT. rev-vdW-DF2 made the structures and vibrations, from starts that learned potentials proposed, and r²SCAN+rVV10, optB88-vdW and RPBE are single points on those structures. optB88-vdW is close kin to rev-vdW-DF2, so their agreement shows little, and RPBE has no dispersion, so it binds large fragments too weakly. A star marks what is adsorbed. Each fragment is alone in its cell on a clean face, where a film that grows is crowded and rough. Energies are electronic, with no zero-point energy unless they say so. Against 9 binding energies of H, O and small molecules on Ru, Rh and Ir, derived from measurements, the mean absolute error was 0.33 eV (29% of the mean size) in rev-vdW-DF2, 0.49 (43%) in r²SCAN+rVV10, 0.33 (29%) in optB88-vdW and 0.29 (25%) in RPBE. In rev-vdW-DF2, all of them were too strong. RPBE's error is mostly that of NH₃ and two alkanes, which it binds too weakly or not at all. In rev-vdW-DF2, 7 differences between them of over 0.2 eV (0.61 on average) were 25% off, and 100% had the right sign. So rev-vdW-DF2 missed our pass mark (0.2 eV and 25%, with differences under 50% off and 85% right in sign). Trends between faces are barely tested. No measured case had a halogen, a precursor or a large ligand, or was on Mo or a compound."], "members": [{"member": "Co(0001)", "rev-vdW-DF2": -1.39, "r²SCAN+rVV10": -1.67, "optB88-vdW": -1.43, "RPBE": 1.11}, {"member": "Cu(111)", "rev-vdW-DF2": -0.97, "r²SCAN+rVV10": -1.27, "optB88-vdW": -1.14, "RPBE": 0.63}, {"member": "Ir(111)", "rev-vdW-DF2": -1.97, "r²SCAN+rVV10": -2.45, "optB88-vdW": -1.95, "RPBE": 0.7}, {"member": "Ni(111)", "rev-vdW-DF2": -1.49, "r²SCAN+rVV10": -1.87, "optB88-vdW": -1.55, "RPBE": 1.08}, {"member": "Ru(0001)", "rev-vdW-DF2": -2.07, "r²SCAN+rVV10": -2.45, "optB88-vdW": -2.05, "RPBE": 0.62}], "agreement": {"margin": 0.05, "all methods but RPBE": {"on_each_member's_sign": {"agree": 5, "disagree": 0}, "on_each_pair's_order": {"agree": 9, "disagree": 0, "too_close_to_tell": 1}}, "all methods": {"on_each_member's_sign": {"agree": 0, "disagree": 5}, "on_each_pair's_order": {"agree": 4, "disagree": 3, "too_close_to_tell": 3}}, "r²SCAN+rVV10 against rev-vdW-DF2": {"on_each_member's_sign": {"agree": 5, "disagree": 0}, "on_each_pair's_order": {"agree": 9, "disagree": 0, "too_close_to_tell": 1}, "mean_difference": -0.364, "mean_absolute_difference_as_percent_of_the_mean_size": 23.1, "mean_absolute_difference_in_changes_between_members_as_percent_of_their_mean_size": 17.3}, "optB88-vdW against rev-vdW-DF2": {"on_each_member's_sign": {"agree": 5, "disagree": 0}, "on_each_pair's_order": {"agree": 10, "disagree": 0}, "mean_difference": -0.046, "mean_absolute_difference_as_percent_of_the_mean_size": 3.9, "mean_absolute_difference_in_changes_between_members_as_percent_of_their_mean_size": 16.5}, "RPBE against rev-vdW-DF2": {"on_each_member's_sign": {"agree": 0, "disagree": 5}, "on_each_pair's_order": {"agree": 5, "disagree": 3, "too_close_to_tell": 2}, "mean_difference": 2.41, "mean_absolute_difference_as_percent_of_the_mean_size": 152.5, "mean_absolute_difference_in_changes_between_members_as_percent_of_their_mean_size": 84.5}}}]}